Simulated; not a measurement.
{"formula": "Ca5Ge2Sb2", "space_group": "Cmce", "property": "relaxed structure and formation energy", "method": {"name": "r²SCAN+rVV10", "program": "dft", "known_error": "On compounds with a large volume per atom in our tests, it missed measured formation enthalpies by 0.06 eV per atom and volumes by 1.7% on average. Its competing phases and elements may have used any of our builds. Put on one zero, their energies agreed within 0.13 meV per atom in nine of ten, but about one magnetic run in fifty ended in another state."}, "notes": ["A learned potential took the relaxation's first steps, and DFT finished it. No distortion of lower symmetry was looked for, except any that an order of spins or orbitals brings, so the crystal may be unstable against one.", "A label such as Ca1 counts that element's sites, in the structure's order.", "The formation energy is relative to fcc Ca, diamond Ge and rhombohedral Sb.", "Our list of phases has no other structure of this formula, so none was compared."], "caution": "Some of these results are doubtful; see the notes after them.", "structure": {"cell": {"a": 15.835, "b": 8.068, "c": 8.044}, "sites": [["Ca", "4a", 0, 0, 0], ["Ca", "16g", 0.1392, 0.1719, 0.3298], ["Ge", "8f", 0, 0.1077, 0.6084], ["Sb", "8d", 0.1993, 0, 0]], "relaxed_in": "r²SCAN+rVV10", "before_relaxation": {"source": "a calculated one from the Alexandria database", "space_group": "Cmce", "cell": {"a": 15.871, "b": 8.163, "c": 8.058}, "sites": [["Ca", "4a", 0, 0, 0], ["Ca", "16g", 0.1371, 0.1748, 0.3277], ["Ge", "8f", 0, 0.1093, 0.6108], ["Sb", "8d", 0.2021, 0, 0]]}}, "values": {"formation_energy_eV_per_atom": -0.942, "energy_above_hull_meV_per_atom": 77, "cohesive_energy_eV_per_atom": 3.7, "band_gap_eV": 0.0, "states_at_fermi_level_per_eV_per_atom": 0.21, "unenhanced_sommerfeld_coefficient_mJ_per_K2_per_mol_of_atoms": 0.49, "density_g_per_cm3": 3.81, "volume_Å3_per_atom": 28.55, "magnetic_order": "antiferromagnetic", "kind_of_order_is_decided_in_this_method": true, "net_moment_μB_per_formula_unit": 0.0, "formation_energy_with_spin_orbit_eV_per_atom": -0.943, "band_gap_with_spin_orbit_eV": 0.0, "states_at_fermi_level_with_spin_orbit_per_eV_per_atom": 0.22, "dimensions_of_bonding": 3, "is_polar": false, "nearest_neighbours_Å": {"Ge–Ge": 2.46, "Ca–Sb": 3.13}, "neighbours": {"Ca1": "2 Sb at 3.16 Å, 4 Ge (2 at 3.27 and 2 at 3.28 Å) and 8 Ca (4 at 3.71 and 4 at 3.72 Å)", "Ca2": "3 Sb (1 at 3.13, 1 at 3.14 and 1 at 3.22 Å), 3 Ge (2 at 3.19 and 1 at 3.34 Å) and 3 Ca (1 at 3.71, 1 at 3.72 and 1 at 3.74 Å)", "Ge": "1 Ge at 2.46 Å and 8 Ca at 3.19 to 3.34 Å", "Sb": "7 Ca at 3.13 to 3.22 Å"}, "lowest_mixture_of_other_formulas": [{"formula": "Ca16Sb11", "space_group": "P-42_1m", "share_of_atoms": 0.5, "formation_energy_eV_per_atom": -1.224, "structure_is_from": "Alexandria"}, {"formula": "CaGe", "space_group": "Cmcm", "share_of_atoms": 0.426, "formation_energy_eV_per_atom": -0.772, "structure_is_from": "the Materials Project"}, {"formula": "Ca5GeSb2", "space_group": "Pnma", "share_of_atoms": 0.074, "formation_energy_eV_per_atom": -1.063, "structure_is_by_analogy": true}], "energy_above_that_mixture_meV_per_atom": 77}, "notes_on_the_results": {"notes": ["The values with spin–orbit coupling rest on a further run, with no atom moved and the spins started along c. All the others leave it out. The coupling's change in the states at the Fermi level is only rough, above all near a band's edge, since its tetrahedra aren't corrected for the bands' curvature.", "The hull is built from a list of measured and predicted phases of these elements, in the same method. Most of those were relaxed by a learned potential and then loosely by DFT, which in a few left the potential's cell as it was. Unlike the crystal, the competing phases and elements weren't searched for opposed orders of spins that no one atom holds, which could lower some of them.", "The states at the Fermi level are averaged over about 0.1 eV. Its bands overlap so little that this average may be what gives it most of them, so they and the Sommerfeld coefficient are only rough.", "Each spin is spread over several atoms or lies between them. The spin density's absolute value adds up to 1.67 μB per formula unit, and the moments within atomic spheres, without their signs, to 0.58. The state that counts as parallel spins has a net moment of 1.70 μB per formula unit. DFT often gives a metal weak moments that the real one lacks, so this one's may not be real.", "It has no gap, as the valence and conduction bands overlap, by at least 0.05 eV.", "With spin–orbit coupling it has no gap, as the valence and conduction bands touch. Without it there is none, as they overlap by at least 0.05 eV."]}, "run_times": {"relaxation_and_ground_state": ["The learned potential PET-MAD, first guess at the structure, which DFT may not use (18 atoms): 11 s on 4 vCPUs (AMD EPYC).", "r²SCAN+rVV10 single point (18 atoms, 16 k-points, spin-polarised): 26 s on 4 vCPUs (Intel Xeon).", "r²SCAN+rVV10 single point, 10 runs: from 8 s (18 atoms, 72 k-points, light settings) to 46 s (18 atoms, 72 k-points, spin-polarised, light settings) on 16 vCPUs (Intel Xeon), summing to 5.2 min.", "r²SCAN+rVV10 relaxation, 2 runs (18 atoms, 90 k-points, 5 steps): 27 s and 68 s (spin-polarised) on 16 vCPUs (Intel Xeon).", "r²SCAN+rVV10 single point, 25 runs (spin-polarised): from 16 s (18 atoms, 32 k-points, light settings) to 3.2 min (36 atoms, 216 k-points) on 16 vCPUs (Intel Xeon), summing to 32 min.", "r²SCAN+rVV10 single point with band energies, 2 runs (36 atoms, 100 k-points, spin-polarised): 2.3 min (bands at 70 k-points) and 7.2 min (bands at 18 k-points) on 16 vCPUs (Intel Xeon).", "r²SCAN+rVV10 single point with density of states (36 atoms, 18 k-points, 144-point k-mesh for the density of states, spin-polarised): 3.9 min on 16 vCPUs (Intel Xeon).", "r²SCAN+rVV10+SOC single point with density of states (36 atoms, 18 k-points, 144-point k-mesh for the density of states): 36 min on 16 vCPUs (Intel Xeon).", "r²SCAN+rVV10+SOC single point with band energies (36 atoms, 18 k-points, bands at 14 k-points): 30 min on 16 vCPUs (Intel Xeon).", "Together these used 32 vCPU-hours."]}}